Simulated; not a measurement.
{"formula": "Ba2MgSi2O7", "space_group": "C2/c", "property": "point defect", "of": {"defect": "F on O's site", "site": ["O", "8f", 0.1105, 0.1337, 0.132]}, "method": {"name": "HSE06 supercell at one k-point, with the atoms held where r²SCAN left them after a search in PBEsol, and corrected for its size", "program": "VASP 6.6.1, with our DFT code for the band gap and the permittivities, and pydefect 0.10.1 for the correction"}, "notes": ["Only the nearest neighbours are listed, so longer bonds may be left out.", "The remaining notes are on the crystal's structure and ground state.", "The gap in r²SCAN is typically 20 to 30% too narrow, by our tests."], "caution": "Some of these results are doubtful; see the notes after them.", "values": {"host_band_gap_eV": 6.25, "stable_charges": null, "transition_levels": [{"charges": "+1/-1", "above_valence_band_eV": null, "below_conduction_band_eV": null}]}, "structure": {"cell": {"a": 8.429, "b": 10.739, "c": 8.463, "beta": 110.77}, "sites": [["Ba", "8f", 0.2264, 0.0437, 0.4742], ["Mg", "4e", 0, 0.7417, 0.25], ["Si", "8f", 0.1145, 0.2835, 0.1367], ["O", "4e", 0, 0.3343, 0.25], ["O", "8f", 0.0291, 0.3523, 0.9551], ["O", "8f", 0.1105, 0.1337, 0.132], ["O", "8f", 0.1983, 0.1567, 0.7673]], "relaxed_in": "r²SCAN", "starting_structure": "a calculated one from the Materials Project"}, "ground_state": {"method": "r²SCAN", "program": "our DFT code", "energy_above_hull_meV_per_atom": 0, "magnetic_order": "none"}, "notes_on_the_results": {"notes": ["Charges from +1 to −1 were calculated, in a supercell of 72 atoms whose images lie 9.6 Å apart. There, at one mean-value k-point, away from Γ, VASP relaxed 13 defect structures with PBEsol, and then, with r²SCAN, the best at each charge that the defect held. A relaxation stops, often at its first step in the second functional, once it is predicted to gain under 4 meV more in the first or 8 meV in the second, and that gain is counted. One that runs out of steps may have up to 50 meV left. The size correction (after Kumagai and Oba) uses a static permittivity of 7.3 to 9.7 by axis. Of three sites it is on the one that is lowest at a charge of +1, by 0.34 and 1.24 eV in PBEsol. Its other charges were started only there, and on another site its levels may differ. Of the four sites that O has, only three were calculated.", "VASP then ran HSE06 on three of the defect's structures and on the perfect cell, with the atoms held. Those are the states that were stable in r²SCAN or might become so, and the hybrid hasn't tested any other charge. The valence-band top is the perfect cell's highest level, moved by r²SCAN's step from its k-point to the true top, and the gap of 6.3 eV is HSE06's by our DFT code.", "As the Fermi level rises through the gap, the defect's charge seems to go from +1 to −1. (+1/−1) isn't settled: at a charge of 0, the study in r²SCAN, with self-interaction taken out, traps its electron, and the hybrid binds it less than that study does, and by under 0.6 eV if at all, on a structure from that study. Whatever that state's energy, the charges +1 and −1 cross 5.13 eV above the valence-band top and 1.13 eV below the conduction-band bottom, so the donor level is at least that deep. The charge of −1 may not be stable at all, since the state at a charge of 0 may lie lower.", "Counting from the valence-band top, the study from r²SCAN's energies, in the same gap, has (+1/0) at 4.91 eV; (0/−1) unsettled at 5.28 eV. That study's energy at a charge of 0 isn't plain r²SCAN's, whose self-interaction tends to spread a carrier. The trapped electron's energy is taken from its orbital, as calculated in the same structure without that carrier. Not all of that study's levels are settled.", "At a charge of +1, it has 1 Si at 1.67 Å, where O had 1 Si at 1.61 Å. At a charge of −1, it has 2 O at 2.40 to 2.88 Å, 3 Ba at 2.41 to 2.57 Å and 1 Mg at 2.74 Å, where O had 1 Si at 1.61 Å and 1 Ba at 2.70 Å (of which 1 Si is now 3.24 Å away), and lies 1.7 Å off the site.", "With self-interaction taken out, the study in r²SCAN traps an electron 1.34 eV from the conduction-band bottom, at a charge of 0. Methods can differ by half an eV or more on such a carrier, even on one structure.", "These further numbers aren't settled. A state at a charge of 0 isn't counted, since a carrier is bound less than in r²SCAN with its self-interaction taken out. If it is counted, then by HSE06's own states, at +1, 0 and −1, the metastable (+1/0) lies 0.43 eV below the conduction-band bottom.", "HSE06 often makes so wide a gap too narrow, by a few tenths of an eV or, in the widest, by over 2 eV, so levels may lie further from one edge or both than is given, and one just inside the true gap may be missed.", "Another form of this crystal is 1 meV per atom lower, so this one may be unstable to a distortion that this supercell can't hold."], "on_the_method": {"known_error": "Twenty donors' levels were 0.13 eV from measured ones on average, but the eight deeper than 0.1 eV were 0.3 off and the worst 1.2."}}, "run_times": {"this_property": ["Our DFT code, r²SCAN single point (24 atoms, 30 k-points): 12 s on 4 vCPUs (AMD EPYC).", "Our DFT code, HSE06 single point with band energies (24 atoms, 18 k-points, bands at 1 k-point): 72 s on 16 vCPUs (AMD EPYC).", "Our DFT code, r²SCAN single point with band energies (24 atoms, 63 k-points, bands at 4 k-points): 9 s on 16 vCPUs (AMD EPYC).", "Our DFT code, r²SCAN DFPT Γ-point phonons, permittivity and Born charges with their ground state (24 atoms, 30 k-points, further k-points of its own for the field's response): 49 s on 16 vCPUs (AMD EPYC).", "pydefect, finite-size charge corrections, 21 runs: 2 to 4 s each on 4 vCPUs (AMD EPYC), summing to 51 s.", "Its runs, timed or not, include those on the perfect crystal, and the semilocal search for the defect's structures."]}}